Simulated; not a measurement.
{"formula": "Pb2LaUS6", "space_group": "R3", "property": "altermagnetism and spin splitting", "method": {"name": "r²SCAN+rVV10", "program": "dft", "known_error": "Its classing of a given order agreed with a second analysis for all 137 antiferromagnets in our tests, so it is as sure as the calculated order and structure."}, "notes": ["These values belong to the calculated collinear order, which may well not be the real one, and another order would have others.", "The values leave out spin–orbit coupling.", "The remaining notes are on the crystal's structure and ground state.", "A partly filled 5f shell has several states in r²SCAN, and a calculation can end in one that is up to 0.1 eV per atom above the lowest, with another gap and another ranking of the magnetic orders.", "The moments on uranium are the spins alone, without the orbital moment, which opposes the spin and is usually as large or larger. The real moments on uranium, and their order, may be quite different, or they may vanish.", "r²SCAN puts the filled 5f levels of uranium too high and the empty ones too low, so the real gap may be much wider than r²SCAN's.", "With spin–orbit coupling a gap in r²SCAN+rVV10 is usually too narrow, so it needn't be nearer the real one than the gap without.", "r²SCAN+rVV10 can choose the wrong magnetic order, or give one to a crystal that really has none."], "structure": {"cell": {"a": 7.262, "c": 18.337}, "sites": [["Pb", "3a", 0, 0, 0], ["Pb", "3a", 0, 0, 0.4938], ["La", "3a", 0, 0, 0.208], ["U", "3a", 0, 0, 0.7013], ["S", "9b", 0.0003, 0.3885, 0.4411], ["S", "9b", 0.0618, 0.6871, 0.2777]], "relaxed_in": "r²SCAN+rVV10", "starting_structure": "a calculated one from the Alexandria database"}, "values": {"is_altermagnet": false, "largest_spin_moment_within_a_sphere_μB": 1.2}, "ground_state": {"method": "r²SCAN+rVV10", "program": "dft", "energy_above_hull_meV_per_atom": 86, "magnetic_order": "antiferromagnetic"}, "notes_on_the_results": {"notes": ["In the calculated order, spins are opposed in 2/3 of the U–U pairs at 7.26 Å and in 1/3 at 7.41 Å. The real crystal's pattern can be another.", "It isn't an altermagnet, since a translation takes one spin's atoms to the other's, which makes the two spins' bands the same at every k-point. None of the orders that were searched is one.", "The remaining notes are on the crystal's structure and ground state.", "The spins lie 7.3 Å or more apart and hardly couple, so they would be paramagnetic at all but the lowest temperatures."]}}